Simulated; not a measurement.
{"material": "amorphous SiO₂/largely crystalline HfO₂ with an oxide layer of 50% Gd and 50% Yb", "family": "dipole layers between amorphous silica and largely crystalline hafnia", "design": {"dopant": "Gd", "codopant": "Yb", "share": 50}, "added_cations_1e14_per_cm2": {"Gd": 3.63, "Yb": 3.63}, "method": "Learned potentials made this structure. NEP89 quenched the two films, and PET-MAD relaxed them, and then, with every mass set to 25 u, melted the middle of the stack at 5000 K, held it at 3200 K for 4.5 ps, cooled it to 1400 K in 9 ps and then to 100 K, and relaxed it. r²SCAN in VASP at 420 eV (PAW, Γ point, dipole correction) then relaxed it for up to 12 steps, towards 0.12 eV/Å. Atoms tagged 0 stayed where the potentials put them, and those tagged 2 moved as one body. A threshold shift is the vacuum step of a blank, which is the same stack with a layer of HfO₂, less this stack's. The learned potential is poor for open 4f shells, so it melted Y in place of Gd, and only the DFT relaxation tells the two apart. There Gd is trivalent, with its 4f electrons held in the core, so their levels are left out of the gap. The learned potential is poor for open 4f shells, so it melted Lu in place of Yb, and only the DFT relaxation tells the two apart. There Yb is trivalent, with its 4f electrons held in the core, so their levels are left out of the gap. Our DFT code has no PAW file of Eu, Gd or Yb with 4f in the core, so VASP calculated these cells. The undoped ones are our DFT code's.", "check_against_measurements": "This method missed its check: for six elements, differences between mean shifts were 0.32 V off, where 0.25 was allowed and predicting no change gives 0.44. That supports a large change's direction, and not its size. The other quantities are unchecked. Measured with Gd alone, in other stacks: about −0.35 V from a cap of unknown dose, though +0.11 V without the gate's silicon overlayer (Caraveo-Frescas et al., Applied Physics Letters, 2012). No measured shift was compared for Yb.", "limits": "There is no silicon channel, gate metal or fixed charge, and the layer was put at the interface by hand. The potentials have no explicit long-range electrostatics. PET-MAD's energies favour large dipoles more than r²SCAN's do, so it probably exaggerates differences between layers. The slab's free faces can set its gap. The melt's height is fixed by an assumed volume for each oxide, which the added thickness mostly repeats.", "note": "This is one small glass. Its step scatters from glass to glass by 0.6 to 1.2 V, depending on the layer, so only the mean of many is a prediction. A state's shares are of its weight inside VASP's PAW spheres, and another division would give other shares.", "zero_of_the_shifts": "The blank only adds HfO₂ to HfO₂, which should shift nothing, yet its vacuum step lies 0.26 ± 0.05 V from that of the stack with no layer, for an unknown cause. So the zero of these shifts is unsure by about that much, and those from the blank were mostly more negative than the measured ones.", "threshold_shift_of_all_cells_V": {"mean": -0.424, "standard_error": 0.083, "cells": 128, "mean_from_the_stack_with_no_layer": -0.159}, "r2SCAN": {"vacuum_step_hafnia_less_silica_eV": -1.158, "slab_gap_eV": 4.335, "highest_filled_state_shares": {"O": 0.9, "Si": 0.0, "Hf": 0.06, "Gd": 0.01, "Yb": 0.03}, "lowest_empty_state_shares": {"O": 0.14, "Si": 0.0, "Hf": 0.83, "Gd": 0.0, "Yb": 0.03}, "threshold_shift_V": 0.131, "largest_force_left_eV_per_angstrom": 0.096, "dopants": {"Gd": {"effective_coordination_number": 5.28, "oxygen_bond_angstrom": 2.294, "share_of_its_oxygens_on_Si": 0.35, "share_of_its_oxygens_on_Hf": 0.6}, "Yb": {"effective_coordination_number": 5.46, "oxygen_bond_angstrom": 2.22, "share_of_its_oxygens_on_Si": 0.15, "share_of_its_oxygens_on_Hf": 0.7}}, "Si_O_Si_bridges": 42, "oxygens_on_one_Si": 12, "O_O_bonds": 0}, "structure_from_the_learned_potentials": {"cell_angstrom": [10.5, 10.5, 29.0], "elements": "O Si O Si O O O O O O Si O Si O O O O Si O Si O O O Si O O Si O O O O Si Si Si O O Si O Si O O O O O O O Si Si Si O Si O Si Si O Si O O O O Si O Si Si O O O O O O Si O O Hf O O O O O O O Hf O O Hf O O Hf Hf Hf Hf O O O O O Hf O O O O O Hf O Hf Hf Hf O Hf O Hf Hf O O O Hf O Hf Hf O O O O Hf O O O O O O Hf O O Hf O O Hf O O Hf Hf O O O O O O Gd Gd O Gd O O Yb Yb O O O Yb O Gd O Yb O", "tags": "10001100010110110101101110011001111100011100111000100111100001000000010011211212221112221112221121211221212112211211211221221222211222112112221111111111111111111111", "positions_angstrom": [[1.082, 0.915, 10.397], [8.499, 0.38, 6.402], [6.005, 5.307, 7.994], [9.253, 5.872, 6.937], [8.309, 7.009, 15.585], [6.98, 3.644, 9.847], [2.183, 1.842, 8.183], [8.112, 10.235, 7.845], [0.698, 2.908, 6.262], [6.118, 9.131, 9.469], [9.8, 2.844, 7.11], [7.487, 7.208, 10.521], [1.047, 2.058, 9.286], [5.594, 0.103, 7.376], [1.567, 3.447, 10.008], [8.324, 2.526, 11.752], [1.512, 9.627, 7.852], [6.153, 8.2, 10.814], [10.091, 1.973, 8.446], [9.018, 7.179, 9.827], [4.375, 3.705, 9.713], [7.318, 10.379, 5.39], [6.998, 1.046, 9.625], [3.0, 4.137, 10.444], [5.887, 2.039, 11.729], [7.854, 5.862, 6.105], [1.434, 7.113, 6.088], [9.987, 7.492, 12.65], [2.729, 8.334, 9.814], [1.994, 0.681, 5.822], [9.397, 4.352, 7.476], [0.409, 6.264, 11.961], [1.764, 0.422, 11.8], [3.824, 3.55, 13.483], [8.43, 9.809, 15.307], [4.744, 7.337, 11.045], [5.011, 2.874, 6.187], [5.503, 6.865, 5.887], [4.252, 7.87, 5.895], [1.11, 9.438, 12.023], [1.94, 6.904, 11.874], [3.358, 0.237, 11.803], [9.069, 6.907, 8.201], [4.816, 9.271, 5.179], [10.056, 6.115, 10.534], [2.96, 5.686, 9.986], [10.096, 8.944, 11.811], [2.5, 8.381, 8.243], [2.096, 2.129, 6.578], [8.59, 2.023, 6.38], [3.136, 7.084, 10.764], [5.71, 4.23, 5.606], [5.738, 3.947, 8.871], [2.164, 4.818, 15.924], [9.639, 8.648, 10.275], [7.118, 2.236, 10.675], [0.406, 4.921, 12.776], [1.685, 7.072, 7.707], [0.053, 6.23, 5.969], [9.991, 10.393, 6.096], [1.025, 9.971, 6.321], [3.14, 3.878, 12.035], [6.66, 10.376, 8.558], [6.28, 5.552, 6.393], [3.852, 8.416, 7.362], [5.303, 1.534, 5.305], [3.381, 3.003, 6.153], [5.571, 2.79, 7.732], [1.128, 8.597, 5.493], [3.978, 1.968, 13.76], [5.718, 0.02, 5.753], [2.946, 6.941, 5.402], [3.714, 3.235, 19.578], [4.992, 0.407, 12.974], [6.332, 9.267, 22.001], [8.056, 7.375, 18.925], [0.9, 2.213, 19.191], [6.33, 4.021, 22.002], [9.687, 1.804, 15.193], [8.082, 3.694, 23.813], [8.082, 8.946, 23.814], [4.58, 5.135, 22.296], [4.347, 0.09, 20.059], [2.701, 6.947, 18.567], [7.777, 3.64, 18.53], [9.831, 9.269, 21.998], [1.088, 1.252, 23.761], [8.08, 10.384, 22.288], [9.699, 6.229, 19.452], [2.818, 5.139, 19.346], [6.859, 3.074, 13.33], [9.834, 1.294, 21.807], [4.582, 1.252, 23.76], [2.828, 4.022, 22.003], [5.989, 4.783, 18.325], [6.7, 1.308, 14.109], [4.582, 10.382, 22.289], [1.766, 0.772, 15.611], [1.079, 3.692, 23.821], [8.155, 10.407, 20.165], [2.133, 6.408, 15.82], [6.331, 6.545, 21.811], [2.83, 7.798, 23.393], [4.516, 5.679, 20.245], [2.83, 2.546, 23.388], [4.774, 3.031, 17.798], [9.831, 2.548, 23.389], [8.971, 2.056, 18.346], [3.612, 0.354, 16.097], [1.076, 8.946, 23.815], [1.081, 5.133, 22.296], [9.971, 0.706, 19.51], [6.308, 9.071, 12.2], [2.833, 1.299, 21.801], [5.496, 8.318, 19.409], [2.673, 1.492, 19.712], [4.577, 3.692, 23.817], [6.331, 6.45, 19.621], [1.635, 7.933, 16.94], [9.834, 4.018, 22.002], [8.074, 1.256, 23.758], [7.554, 3.517, 16.554], [1.087, 6.505, 23.765], [1.08, 10.385, 22.288], [10.174, 10.352, 17.784], [2.836, 6.548, 21.808], [2.829, 9.273, 22.006], [9.83, 6.544, 21.811], [8.083, 6.504, 23.766], [0.09, 7.477, 18.158], [6.357, 10.433, 19.327], [6.329, 1.295, 21.802], [4.582, 8.942, 23.814], [6.332, 7.796, 23.393], [1.041, 1.309, 12.953], [7.032, 10.011, 17.584], [9.831, 7.801, 23.39], [0.652, 4.176, 15.973], [7.972, 5.102, 20.173], [6.329, 2.547, 23.386], [8.083, 5.134, 22.293], [4.581, 6.502, 23.77], [3.146, 1.586, 17.766], [3.088, 9.33, 17.43], [0.988, 5.255, 20.124], [5.178, 1.708, 16.356], [0.352, 8.677, 15.685], [7.916, 8.371, 13.884], [0.59, 2.096, 16.919], [5.292, 4.24, 13.55], [7.525, 1.201, 16.176], [2.992, 4.385, 17.326], [9.334, 4.904, 18.018], [8.888, 8.611, 17.103], [3.412, 8.638, 19.592], [9.168, 9.854, 12.742], [1.331, 10.339, 20.156], [4.525, 9.901, 14.592], [0.01, 10.437, 14.536], [8.41, 4.112, 13.975], [10.133, 2.995, 13.141], [2.914, 4.139, 14.678], [8.974, 5.017, 15.826], [6.267, 2.024, 18.797]]}, "structure_after_r2SCAN": {"cell_angstrom": [10.5, 10.5, 29.0], "elements": "O Si O Si O O O O O O Si O Si O O O O Si O Si O O O Si O O Si O O O O Si Si Si O O Si O Si O O O O O O O Si Si Si O Si O Si Si O Si O O O O Si O Si Si O O O O O O Si O O Hf O O O O O O O Hf O O Hf O O Hf Hf Hf Hf O O O O O Hf O O O O O Hf O Hf Hf Hf O Hf O Hf Hf O O O Hf O Hf Hf O O O O Hf O O O O O O Hf O O Hf O O Hf O O Hf Hf O O O O O O Gd Gd O Gd O O Yb Yb O O O Yb O Gd O Yb O", "tags": "10001100010110110101101110011001111100011100111000100111100001000000010011211212221112221112221121211221212112211211211221221222211222112112221111111111111111111111", "positions_angstrom": [[1.073, 0.925, 10.374], [8.499, 0.38, 6.402], [6.005, 5.307, 7.994], [9.253, 5.872, 6.937], [8.231, 7.141, 15.552], [6.98, 3.647, 9.84], [2.183, 1.842, 8.183], [8.112, 10.235, 7.845], [0.698, 2.908, 6.262], [6.109, 9.121, 9.435], [9.8, 2.844, 7.11], [7.494, 7.253, 10.541], [1.041, 2.067, 9.275], [5.594, 0.103, 7.376], [1.544, 3.474, 9.967], [8.294, 2.526, 11.734], [1.512, 9.627, 7.852], [6.135, 8.226, 10.794], [10.091, 1.973, 8.446], [9.021, 7.216, 9.822], [4.362, 3.747, 9.698], [7.318, 10.379, 5.39], [6.986, 1.039, 9.629], [2.972, 4.167, 10.412], [5.838, 2.084, 11.694], [7.854, 5.862, 6.105], [1.434, 7.113, 6.088], [9.97, 7.568, 12.623], [2.75, 8.355, 9.808], [1.994, 0.681, 5.822], [9.397, 4.352, 7.476], [0.421, 6.355, 11.966], [1.743, 0.459, 11.787], [3.769, 3.616, 13.448], [8.33, 9.938, 15.24], [4.755, 7.328, 11.028], [5.011, 2.874, 6.187], [5.503, 6.865, 5.887], [4.252, 7.87, 5.895], [1.093, 9.477, 12.009], [1.961, 6.968, 11.891], [3.338, 0.287, 11.794], [9.069, 6.907, 8.201], [4.816, 9.271, 5.179], [10.084, 6.178, 10.53], [2.921, 5.72, 9.976], [10.075, 9.01, 11.775], [2.5, 8.381, 8.243], [2.096, 2.129, 6.578], [8.59, 2.023, 6.38], [3.141, 7.108, 10.766], [5.71, 4.23, 5.606], [5.738, 3.947, 8.871], [2.074, 4.992, 15.811], [9.628, 8.698, 10.238], [7.096, 2.236, 10.665], [0.411, 5.032, 12.806], [1.685, 7.072, 7.707], [0.053, 6.23, 5.969], [9.991, 10.393, 6.096], [1.025, 9.971, 6.321], [3.072, 3.902, 12.001], [6.66, 10.376, 8.558], [6.28, 5.552, 6.393], [3.852, 8.416, 7.362], [5.303, 1.534, 5.305], [3.381, 3.003, 6.153], [5.571, 2.79, 7.732], [1.128, 8.597, 5.493], [3.91, 2.035, 13.745], [5.718, 0.02, 5.753], [2.946, 6.941, 5.402], [3.58, 3.402, 19.471], [4.946, 0.484, 12.967], [6.178, 9.5, 21.857], [7.92, 7.553, 18.827], [0.769, 2.412, 19.118], [6.176, 4.254, 21.858], [9.606, 1.962, 15.112], [7.929, 3.928, 23.669], [7.928, 9.179, 23.67], [4.426, 5.368, 22.152], [4.192, 0.274, 19.934], [2.567, 7.102, 18.462], [7.638, 3.854, 18.412], [9.677, 9.502, 21.853], [0.935, 1.485, 23.617], [7.927, 10.616, 22.144], [9.559, 6.409, 19.334], [2.677, 5.299, 19.243], [6.81, 3.157, 13.27], [9.68, 1.527, 21.662], [4.429, 1.485, 23.616], [2.674, 4.255, 21.859], [5.839, 4.946, 18.212], [6.61, 1.417, 14.076], [4.428, 10.615, 22.144], [1.673, 0.884, 15.518], [0.925, 3.925, 23.677], [8.008, 10.628, 20.052], [2.071, 6.583, 15.696], [6.177, 6.778, 21.667], [2.677, 8.031, 23.248], [4.373, 5.872, 20.114], [2.677, 2.778, 23.244], [4.648, 3.192, 17.711], [9.678, 2.781, 23.245], [8.83, 2.28, 18.28], [3.512, 0.503, 16.016], [0.923, 9.178, 23.671], [0.927, 5.366, 22.151], [9.818, 0.925, 19.396], [6.228, 9.154, 12.151], [2.68, 1.532, 21.656], [5.344, 8.493, 19.316], [2.535, 1.669, 19.59], [4.423, 3.926, 23.672], [6.18, 6.644, 19.494], [1.538, 8.073, 16.846], [9.68, 4.25, 21.858], [7.92, 1.488, 23.614], [7.43, 3.706, 16.449], [0.933, 6.738, 23.62], [0.926, 10.618, 22.143], [10.0, 10.572, 17.666], [2.682, 6.781, 21.664], [2.676, 9.506, 21.862], [9.677, 6.777, 21.667], [7.929, 6.737, 23.622], [-0.024, 7.653, 18.075], [6.208, 10.605, 19.24], [6.176, 1.528, 21.658], [4.428, 9.175, 23.67], [6.178, 8.029, 23.249], [1.008, 1.359, 12.914], [6.9, 10.139, 17.532], [9.678, 8.034, 23.246], [0.555, 4.371, 15.83], [7.819, 5.302, 20.046], [6.175, 2.78, 23.242], [7.929, 5.367, 22.149], [4.428, 6.735, 23.626], [2.987, 1.76, 17.646], [2.952, 9.488, 17.344], [0.845, 5.465, 20.0], [5.055, 1.857, 16.297], [0.233, 8.799, 15.62], [7.825, 8.463, 13.829], [0.551, 2.281, 16.828], [5.239, 4.308, 13.472], [7.451, 1.357, 16.162], [2.836, 4.55, 17.245], [9.205, 5.086, 17.903], [8.77, 8.765, 17.04], [3.26, 8.792, 19.507], [9.13, 9.934, 12.674], [1.175, 10.544, 20.03], [4.462, 9.994, 14.573], [-0.099, 10.557, 14.494], [8.33, 4.246, 13.854], [10.104, 3.089, 13.071], [2.879, 4.254, 14.633], [8.887, 5.154, 15.711], [6.146, 2.187, 18.677]]}, "run_times": ["melt and quench of 2 cells with the learned potential PET-MAD, 64 runs (164 atoms): 2,868 to 4,470 s each on 4 vCPUs (AMD EPYC, Intel Xeon).", "r²SCAN relaxation in VASP, 128 runs (164 atoms): 917 to 5,126 s each on 16 vCPUs (AMD EPYC, Intel Xeon).", "HSE06 single point in VASP, 4 runs (164 atoms): 1,371 to 2,022 s each on 16 vCPUs (AMD EPYC, Intel Xeon)."]}